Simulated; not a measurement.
{"material": "amorphous La₁O₁.₂₉N₀.₁₄ on InP", "family": "amorphous insulators on silicon, germanium and other cubic channels", "design": {"channel": "InP", "host": "La", "guest": null, "share": 0.3, "nitrogen": 0.1}, "what": "one periodic stack of amorphous La₁O₁.₂₉N₀.₁₄ and InP(001), with two interfaces", "formula": "In48La52N8O78P40", "method": "A stack is periodic, with two abrupt interfaces on InP(001), and has no native oxide, interlayer, hydrogen or fixed charge. Both of the channel's faces end in In. The insulator has just enough extra anions to take the electrons of the faces' cut bonds. The insulator was melted and quenched between the faces by the learned potential PET-MAD, with every mass set to 25 u, under restraints that keep the channel whole, its back bonds free of anions, the anions apart and the film unpolarised. Then r²SCAN relaxed it for up to about eight steps at one k-point, with the channel's inner planes held, and lined up the two sides by the potentials at their atoms. The insulator's edges are medians over 6 cells of the glass alone, which PET-MAD quenched and r²SCAN relaxed. They are from PBE0 with 1/ε∞ of exact exchange, in one snapshot of PET-MAD's zero-point and 300 K vibrations. The channel's edges are HSE06's at r²SCAN's lattice, with the valence edge raised as spin–orbit coupling raises r²SCAN's. The code is our DFT code, but for the channel's lattice and spin–orbit shift and the glass's ε∞, which are VASP's.", "check_against_measurements": {"summary": "This method failed its check, against internal photoemission from one group on 12 channels and photoemission from seven groups on silicon. Between channels, a change in the insulator's conduction edge over the channel's valence edge was 0.68 eV off (root mean square), where 0.5 was allowed and predicting no change gives 0.70. A change of insulator was 0.69 eV off for electrons, against 0.64, and 0.87 for holes, against 0.92. Without silica, both were about twice as far off as predicting no change. Against internal photoemission, the conduction edges of insulators other than silica lay 0.5 eV too low on silicon, on average, and 0.5 eV too high on germanium. Barriers for holes were 0.7 eV too high on average, and Al₂O₃'s and HfO₂'s on silicon 0.9 to 2.3 eV too high. Nine of the alloy channels weren't compared, SiGe among them. The channel's gap, which the barrier for electrons subtracts, is unchecked, as are the density, the permittivity and the bonds.", "properties": {}}, "caveats": ["The potential feels no long-range field, and it sets where the ions near the interface end up, and so the interface's dipole. Melting eight pairs again in r²SCAN moved their mean barriers by up to 0.7 eV, and the standard errors leave that out.", "A stack has a gap if r²SCAN gives it over 0.3 eV at its one k-point. The others are averaged in, and the mean is unsound if they are the majority.", "By our own rule, a cell is partly crystallised if its cations' strongest Bragg peak is over half a perfect crystal's. Glassy ones have 0.15 to 0.4 of it, and some lie between.", "The hybrid's gaps of these glasses can miss those of real films by about 2 eV either way. Silica's is 9.9 eV against a measured 8.9 (Afanas'ev and Stesmans, 2000)."], "this_stack": {"electron_barrier_ev": 2.106, "hole_barrier_ev": 0.483, "r2scan_gap_at_one_k_point_ev": 1.227}, "mean_of_all_stacks": {"electron_barrier_ev": 2.099, "hole_barrier_ev": 0.49, "percent_with_a_gap": 80.0}, "partly_crystallised": false, "strongest_bragg_peak_of_the_cations": 0.246, "mean_atom_of_the_channel_faces": {"bonds_to_insulator_anions": 2.188, "bonds_to_insulator_cations": 0.0, "bonds_along_the_face": 0.0, "share_with_under_four_bonds": 0.0}, "largest_force_left_ev_angstrom": 0.63, "quench_ps": 14.1, "structure_from_learned_potential": {"lattice_angstrom": [[11.81, 0.0, 0.0], [0.0, 11.81, 0.0], [0.0, 0.0, 35.535]], "sites_fractional": [["In", 0.9666, 0.984, 0.4199], ["In", 0.2968, 0.2737, 0.4133], ["In", 0.9963, 0.4749, 0.4195], ["In", 0.2902, 0.7597, 0.4175], ["In", 0.4876, 0.008, 0.4241], ["In", 0.7596, 0.2596, 0.4115], ["In", 0.5211, 0.5141, 0.4139], ["In", 0.7467, 0.7544, 0.415], ["P", 0.1368, 0.3775, 0.3757], ["P", 0.3829, 0.1235, 0.3734], ["P", 0.1287, 0.8745, 0.3822], ["P", 0.3879, 0.629, 0.3719], ["P", 0.6321, 0.3807, 0.3718], ["P", 0.8794, 0.1241, 0.3732], ["P", 0.622, 0.8896, 0.3785], ["P", 0.8794, 0.6206, 0.3778], ["In", 0.006, 0.253, 0.3326], ["In", 0.2457, 0.9977, 0.334], ["In", 0.0045, 0.7514, 0.3353], ["In", 0.2533, 0.5054, 0.3319], ["In", 0.5044, 0.253, 0.3315], ["In", 0.7503, 0.0021, 0.3322], ["In", 0.5085, 0.7601, 0.332], ["In", 0.7568, 0.5065, 0.3316], ["P", 0.125, 0.125, 0.2908], ["P", 0.375, 0.375, 0.2908], ["P", 0.125, 0.625, 0.2908], ["P", 0.375, 0.875, 0.2908], ["P", 0.625, 0.125, 0.2908], ["P", 0.875, 0.375, 0.2908], ["P", 0.625, 0.625, 0.2908], ["P", 0.875, 0.875, 0.2908], ["In", 0.0, 0.0, 0.2493], ["In", 0.25, 0.25, 0.2493], ["In", 0.0, 0.5, 0.2493], ["In", 0.25, 0.75, 0.2493], ["In", 0.5, 0.0, 0.2493], ["In", 0.75, 0.25, 0.2493], ["In", 0.5, 0.5, 0.2493], ["In", 0.75, 0.75, 0.2493], ["P", 0.125, 0.375, 0.2077], ["P", 0.375, 0.125, 0.2077], ["P", 0.125, 0.875, 0.2077], ["P", 0.375, 0.625, 0.2077], ["P", 0.625, 0.375, 0.2077], ["P", 0.875, 0.125, 0.2077], ["P", 0.625, 0.875, 0.2077], ["P", 0.875, 0.625, 0.2077], ["In", 0.0, 0.25, 0.1662], ["In", 0.25, 0.0, 0.1662], ["In", 0.0, 0.75, 0.1662], ["In", 0.25, 0.5, 0.1662], ["In", 0.5, 0.25, 0.1662], ["In", 0.75, 0.0, 0.1662], ["In", 0.5, 0.75, 0.1662], ["In", 0.75, 0.5, 0.1662], ["P", 0.125, 0.125, 0.1246], ["P", 0.375, 0.375, 0.1246], ["P", 0.125, 0.625, 0.1246], ["P", 0.375, 0.875, 0.1246], ["P", 0.625, 0.125, 0.1246], ["P", 0.875, 0.375, 0.1246], ["P", 0.625, 0.625, 0.1246], ["P", 0.875, 0.875, 0.1246], ["In", 0.0023, 0.9986, 0.0825], ["In", 0.2498, 0.2566, 0.0803], ["In", 0.0023, 0.4986, 0.0823], ["In", 0.2471, 0.7567, 0.082], ["In", 0.5001, 0.9979, 0.082], ["In", 0.7565, 0.2429, 0.0839], ["In", 0.5017, 0.4934, 0.0836], ["In", 0.7551, 0.7448, 0.0831], ["P", 0.1283, 0.3884, 0.0363], ["P", 0.3824, 0.1271, 0.0356], ["P", 0.1245, 0.883, 0.0361], ["P", 0.3765, 0.623, 0.0438], ["P", 0.6286, 0.3613, 0.0418], ["P", 0.8743, 0.1157, 0.0388], ["P", 0.6326, 0.8712, 0.0404], ["P", 0.8777, 0.6212, 0.0393], ["In", 0.9905, 0.2584, 0.0014], ["In", 0.224, 0.0394, 0.9954], ["In", 0.9984, 0.7466, 0.995], ["In", 0.2367, 0.5514, 0.9954], ["In", 0.5559, 0.2027, 0.9985], ["In", 0.7771, 0.9636, 0.9964], ["In", 0.5285, 0.7188, 0.0051], ["In", 0.7537, 0.4839, 0.0009], ["N", 0.1194, 0.6572, 0.962], ["La", 0.8066, 0.2215, 0.5044], ["La", 0.6752, 0.7059, 0.6707], ["La", 0.0882, 0.4782, 0.9227], ["O", 0.0275, 0.0698, 0.623], ["La", 0.2112, 0.3611, 0.6792], ["La", 0.4343, 0.8031, 0.5941], ["O", 0.9508, 0.728, 0.6409], ["O", 0.8556, 0.3527, 0.9718], ["La", 0.918, 0.9147, 0.5087], ["La", 0.4842, 0.7186, 0.5005], ["La", 0.4454, 0.176, 0.7379], ["O", 0.1295, 0.9176, 0.4928], ["La", 0.3107, 0.4688, 0.5864], ["N", 0.9852, 0.2696, 0.5371], ["La", 0.7983, 0.5332, 0.4812], ["La", 0.5062, 0.9425, 0.9306], ["O", 0.241, 0.0937, 0.5468], ["O", 0.6621, 0.0735, 0.966], ["O", 0.6956, 0.2432, 0.8642], ["O", 0.9164, 0.6135, 0.7651], ["O", 0.3787, 0.3902, 0.5266], ["O", 0.7282, 0.8696, 0.6174], ["O", 0.3779, 0.7948, 0.8044], ["O", 0.6381, 0.1047, 0.7467], ["O", 0.184, 0.5396, 0.5384], ["La", 0.2831, 0.9713, 0.8273], ["La", 0.2548, 0.4567, 0.4831], ["O", 0.7399, 0.5908, 0.6216], ["O", 0.5197, 0.3332, 0.7794], ["La", 0.73, 0.7055, 0.7721], ["La", 0.2244, 0.3511, 0.8334], ["O", 0.182, 0.3003, 0.8973], ["O", 0.5402, 0.6458, 0.5559], ["O", 0.402, 0.8651, 0.4473], ["O", 0.6849, 0.401, 0.508], ["O", 0.6389, 0.6049, 0.9733], ["La", 0.0918, 0.1447, 0.7659], ["La", 0.4626, 0.5044, 0.76], ["O", 0.7418, 0.8677, 0.7032], ["O", 0.0539, 0.3208, 0.7987], ["O", 0.8934, 0.1947, 0.7494], ["O", 0.5042, 0.8904, 0.5305], ["O", 0.2059, 0.272, 0.4626], ["O", 0.5952, 0.5976, 0.8054], ["O", 0.5588, 0.2783, 0.9461], ["La", 0.6096, 0.4256, 0.8427], ["O", 0.4145, 0.3917, 0.4407], ["O", 0.1609, 0.9579, 0.7748], ["O", 0.7594, 0.8337, 0.5309], ["N", 0.7772, 0.1055, 0.6547], ["O", 0.4967, 0.0158, 0.6083], ["La", 0.5907, 0.9854, 0.6657], ["O", 0.8684, 0.8521, 0.4446], ["O", 0.2976, 0.651, 0.4652], ["O", 0.0708, 0.7378, 0.8185], ["O", 0.2334, 0.8943, 0.6331], ["La", 0.6019, 0.0589, 0.8205], ["La", 0.3286, 0.9657, 0.5066], ["O", 0.427, 0.7777, 0.9604], ["N", 0.6304, 0.8693, 0.7951], ["O", 0.6339, 0.631, 0.4466], ["O", 0.6228, 0.5782, 0.8858], ["O", 0.8273, 0.0499, 0.8184], ["O", 0.2263, 0.1833, 0.7202], ["O", 0.4273, 0.3989, 0.8739], ["La", 0.2122, 0.08, 0.6076], ["O", 0.8925, 0.8464, 0.7796], ["O", 0.9451, 0.0837, 0.4695], ["O", 0.2952, 0.2624, 0.6237], ["O", 0.8625, 0.3739, 0.4432], ["La", 0.5168, 0.2694, 0.4968], ["La", 0.8752, 0.2365, 0.8329], ["La", 0.108, 0.1173, 0.9032], ["La", 0.052, 0.7742, 0.7539], ["O", 0.8371, 0.5596, 0.5427], ["O", 0.0222, 0.5496, 0.4715], ["La", 0.8858, 0.1835, 0.6002], ["La", 0.5472, 0.7626, 0.8482], ["La", 0.005, 0.4535, 0.5602], ["O", 0.8171, 0.4223, 0.818], ["O", 0.8769, 0.376, 0.6086], ["O", 0.1874, 0.1444, 0.831], ["N", 0.5081, 0.7856, 0.656], ["La", 0.4916, 0.2249, 0.614], ["O", 0.2911, 0.0016, 0.9414], ["O", 0.049, 0.426, 0.7028], ["O", 0.305, 0.5029, 0.7975], ["O", 0.5005, 0.4133, 0.6043], ["O", 0.4177, 0.9967, 0.7074], ["O", 0.4282, 0.0451, 0.7881], ["O", 0.5396, 0.2032, 0.677], ["La", 0.4592, 0.5958, 0.9232], ["O", 0.8656, 0.8389, 0.9665], ["O", 0.7995, 0.4237, 0.7017], ["La", 0.7495, 0.2311, 0.927], ["La", 0.9252, 0.4157, 0.7528], ["O", 0.3074, 0.7792, 0.5363], ["La", 0.8977, 0.9354, 0.6573], ["O", 0.2574, 0.7781, 0.7182], ["La", 0.3696, 0.6623, 0.6806], ["O", 0.8339, 0.0631, 0.5453], ["O", 0.6121, 0.189, 0.5505], ["La", 0.2227, 0.957, 0.6986], ["N", 0.3555, 0.7241, 0.8846], ["La", 0.4719, 0.8581, 0.7528], ["La", 0.1058, 0.1587, 0.5022], ["O", 0.6247, 0.8134, 0.909], ["La", 0.9422, 0.8864, 0.8416], ["O", 0.0161, 0.9361, 0.7103], ["La", 0.252, 0.6583, 0.8316], ["O", 0.4875, 0.9758, 0.8668], ["La", 0.6513, 0.4885, 0.5742], ["O", 0.4392, 0.0999, 0.471], ["O", 0.5598, 0.669, 0.7278], ["O", 0.1045, 0.1524, 0.9706], ["La", 0.1423, 0.719, 0.5063], ["O", 0.9135, 0.547, 0.9028], ["O", 0.3547, 0.4719, 0.7018], ["La", 0.2311, 0.8089, 0.9268], ["N", 0.3049, 0.4765, 0.9471], ["La", 0.925, 0.5054, 0.6545], ["La", 0.8074, 0.0019, 0.7522], ["La", 0.1274, 0.7137, 0.6111], ["La", 0.3664, 0.3093, 0.9252], ["La", 0.769, 0.6834, 0.9196], ["O", 0.8334, 0.7373, 0.8566], ["O", 0.673, 0.1943, 0.4565], ["O", 0.924, 0.1812, 0.8949], ["La", 0.6523, 0.9857, 0.5611], ["N", 0.1115, 0.5047, 0.6196], ["O", 0.1223, 0.9253, 0.8796], ["O", 0.3239, 0.6507, 0.6168], ["La", 0.8266, 0.7289, 0.5816], ["La", 0.94, 0.5746, 0.8388], ["O", 0.0156, 0.764, 0.5564], ["O", 0.1259, 0.5151, 0.8603], ["La", 0.7282, 0.2401, 0.7004]]}, "structure_after_r2scan": {"lattice_angstrom": [[11.81, 0.0, 0.0], [0.0, 11.81, 0.0], [0.0, 0.0, 35.535]], "sites_fractional": [["In", 0.9881, 0.9627, 0.4267], ["In", 0.3077, 0.2553, 0.4229], ["In", 0.99, 0.4511, 0.4194], ["In", 0.3041, 0.7752, 0.4163], ["In", 0.5041, 0.0382, 0.4273], ["In", 0.7498, 0.2345, 0.4087], ["In", 0.5196, 0.5115, 0.4134], ["In", 0.7511, 0.7504, 0.4106], ["P", 0.1385, 0.3641, 0.3768], ["P", 0.385, 0.125, 0.3731], ["P", 0.1349, 0.8722, 0.3797], ["P", 0.3875, 0.6281, 0.3724], ["P", 0.6316, 0.3758, 0.3723], ["P", 0.8896, 0.1093, 0.3753], ["P", 0.622, 0.8902, 0.3786], ["P", 0.8832, 0.6124, 0.3769], ["In", 0.0034, 0.2496, 0.334], ["In", 0.2477, 0.0002, 0.3339], ["In", 0.0051, 0.7493, 0.3352], ["In", 0.2471, 0.5, 0.3338], ["In", 0.5019, 0.2531, 0.3314], ["In", 0.7523, 0.0004, 0.3334], ["In", 0.5097, 0.7601, 0.3329], ["In", 0.7558, 0.5043, 0.3317], ["P", 0.125, 0.125, 0.2908], ["P", 0.375, 0.375, 0.2908], ["P", 0.125, 0.625, 0.2908], ["P", 0.375, 0.875, 0.2908], ["P", 0.625, 0.125, 0.2908], ["P", 0.875, 0.375, 0.2908], ["P", 0.625, 0.625, 0.2908], ["P", 0.875, 0.875, 0.2908], ["In", 0.0, 0.0, 0.2493], ["In", 0.25, 0.25, 0.2493], ["In", 0.0, 0.5, 0.2493], ["In", 0.25, 0.75, 0.2493], ["In", 0.5, 0.0, 0.2493], ["In", 0.75, 0.25, 0.2493], ["In", 0.5, 0.5, 0.2493], ["In", 0.75, 0.75, 0.2493], ["P", 0.125, 0.375, 0.2077], ["P", 0.375, 0.125, 0.2077], ["P", 0.125, 0.875, 0.2077], ["P", 0.375, 0.625, 0.2077], ["P", 0.625, 0.375, 0.2077], ["P", 0.875, 0.125, 0.2077], ["P", 0.625, 0.875, 0.2077], ["P", 0.875, 0.625, 0.2077], ["In", 0.0, 0.25, 0.1662], ["In", 0.25, 0.0, 0.1662], ["In", 0.0, 0.75, 0.1662], ["In", 0.25, 0.5, 0.1662], ["In", 0.5, 0.25, 0.1662], ["In", 0.75, 0.0, 0.1662], ["In", 0.5, 0.75, 0.1662], ["In", 0.75, 0.5, 0.1662], ["P", 0.125, 0.125, 0.1246], ["P", 0.375, 0.375, 0.1246], ["P", 0.125, 0.625, 0.1246], ["P", 0.375, 0.875, 0.1246], ["P", 0.625, 0.125, 0.1246], ["P", 0.875, 0.375, 0.1246], ["P", 0.625, 0.625, 0.1246], ["P", 0.875, 0.875, 0.1246], ["In", 0.003, 0.9977, 0.0822], ["In", 0.2485, 0.2565, 0.0805], ["In", 0.0009, 0.4991, 0.0826], ["In", 0.2487, 0.7552, 0.0813], ["In", 0.4987, 0.9976, 0.0823], ["In", 0.7539, 0.2447, 0.0833], ["In", 0.501, 0.4932, 0.0826], ["In", 0.7535, 0.7451, 0.0831], ["P", 0.1247, 0.3862, 0.0375], ["P", 0.377, 0.1241, 0.0375], ["P", 0.1223, 0.8792, 0.0363], ["P", 0.3735, 0.6203, 0.043], ["P", 0.6254, 0.3602, 0.0404], ["P", 0.8704, 0.1138, 0.0399], ["P", 0.6268, 0.8676, 0.0414], ["P", 0.8736, 0.619, 0.04], ["In", 0.9845, 0.2579, 0.0028], ["In", 0.2187, 0.0382, 0.9964], ["In", 0.9917, 0.7448, 0.9954], ["In", 0.2288, 0.546, 0.9951], ["In", 0.5454, 0.1989, 0.9988], ["In", 0.7698, 0.9626, 0.9981], ["In", 0.5234, 0.7182, 0.0035], ["In", 0.7516, 0.4847, 0.9999], ["N", 0.1112, 0.6535, 0.9631], ["La", 0.7885, 0.2137, 0.4998], ["La", 0.6287, 0.7082, 0.666], ["La", 0.0609, 0.478, 0.9224], ["O", 0.9914, 0.0714, 0.6199], ["La", 0.184, 0.3554, 0.6788], ["La", 0.3751, 0.8326, 0.5951], ["O", 0.9204, 0.7453, 0.631], ["O", 0.8559, 0.3546, 0.9714], ["La", 0.8742, 0.9182, 0.5074], ["La", 0.5378, 0.7472, 0.5003], ["La", 0.4161, 0.177, 0.7377], ["O", 0.0976, 0.9281, 0.4756], ["La", 0.2825, 0.4773, 0.5847], ["N", 0.9585, 0.2576, 0.5337], ["La", 0.7832, 0.5199, 0.4775], ["La", 0.495, 0.949, 0.9303], ["O", 0.2105, 0.0911, 0.5377], ["O", 0.6555, 0.0705, 0.9682], ["O", 0.68, 0.2482, 0.8661], ["O", 0.8922, 0.611, 0.7635], ["O", 0.3563, 0.4001, 0.5265], ["O", 0.6899, 0.8692, 0.6136], ["O", 0.3488, 0.7891, 0.8027], ["O", 0.6042, 0.0942, 0.7397], ["O", 0.1597, 0.5549, 0.5348], ["La", 0.2615, 0.9691, 0.8309], ["La", 0.2471, 0.4798, 0.4802], ["O", 0.7144, 0.591, 0.6195], ["O", 0.4988, 0.3309, 0.7773], ["La", 0.7082, 0.7072, 0.766], ["La", 0.1877, 0.3428, 0.833], ["O", 0.1519, 0.3099, 0.9006], ["O", 0.5743, 0.6374, 0.5473], ["O", 0.4163, 0.8839, 0.4466], ["O", 0.6665, 0.3842, 0.5028], ["O", 0.636, 0.6046, 0.9732], ["La", 0.0482, 0.1273, 0.7549], ["La", 0.436, 0.5025, 0.7591], ["O", 0.7131, 0.8561, 0.7018], ["O", 0.0313, 0.2933, 0.7951], ["O", 0.8565, 0.1934, 0.7437], ["O", 0.4653, 0.9025, 0.534], ["O", 0.1824, 0.3007, 0.4609], ["O", 0.5768, 0.5983, 0.8018], ["O", 0.5376, 0.2575, 0.9451], ["La", 0.5973, 0.4292, 0.841], ["O", 0.4137, 0.3979, 0.4438], ["O", 0.1025, 0.9607, 0.7861], ["O", 0.702, 0.8378, 0.5221], ["N", 0.7424, 0.1036, 0.6508], ["O", 0.4589, 0.0291, 0.6102], ["La", 0.556, 0.9925, 0.6671], ["O", 0.8688, 0.8353, 0.4453], ["O", 0.2712, 0.6761, 0.4632], ["O", 0.0503, 0.7328, 0.8173], ["O", 0.2062, 0.9135, 0.624], ["La", 0.5752, 0.0553, 0.8195], ["La", 0.2988, 0.9544, 0.5002], ["O", 0.4218, 0.7805, 0.9604], ["N", 0.6039, 0.8699, 0.7928], ["O", 0.6361, 0.6297, 0.444], ["O", 0.6126, 0.5853, 0.8829], ["O", 0.8017, 0.052, 0.8155], ["O", 0.1949, 0.1769, 0.714], ["O", 0.4254, 0.4145, 0.8779], ["La", 0.1688, 0.0971, 0.5982], ["O", 0.8647, 0.8442, 0.7773], ["O", 0.9153, 0.0828, 0.4682], ["O", 0.2564, 0.2742, 0.6185], ["O", 0.8493, 0.3511, 0.4424], ["La", 0.4887, 0.2811, 0.5006], ["La", 0.855, 0.2329, 0.8321], ["La", 0.0948, 0.1167, 0.9053], ["La", 0.0328, 0.7838, 0.7532], ["O", 0.8158, 0.5538, 0.5388], ["O", 0.0034, 0.5358, 0.4704], ["La", 0.8476, 0.185, 0.5978], ["La", 0.5267, 0.761, 0.8467], ["La", 0.9816, 0.4505, 0.5539], ["O", 0.8005, 0.4188, 0.816], ["O", 0.831, 0.3796, 0.6025], ["O", 0.1948, 0.1452, 0.8467], ["N", 0.4635, 0.7969, 0.6546], ["La", 0.457, 0.2374, 0.6152], ["O", 0.2836, 0.0015, 0.9431], ["O", 0.0192, 0.4225, 0.6975], ["O", 0.2817, 0.4922, 0.799], ["O", 0.4723, 0.4267, 0.6035], ["O", 0.3838, 0.9999, 0.7067], ["O", 0.4014, 0.0439, 0.7878], ["O", 0.5055, 0.2113, 0.6775], ["La", 0.4466, 0.5879, 0.9214], ["O", 0.8567, 0.8369, 0.9688], ["O", 0.7731, 0.4246, 0.7004], ["La", 0.7383, 0.2282, 0.9268], ["La", 0.9001, 0.4159, 0.75], ["O", 0.2429, 0.8036, 0.5396], ["La", 0.8667, 0.9346, 0.6548], ["O", 0.2148, 0.7882, 0.7141], ["La", 0.3327, 0.6644, 0.6797], ["O", 0.7899, 0.0635, 0.544], ["O", 0.5746, 0.206, 0.5566], ["La", 0.201, 0.9634, 0.6877], ["N", 0.3355, 0.7161, 0.8848], ["La", 0.4416, 0.859, 0.7519], ["La", 0.0839, 0.1675, 0.4942], ["O", 0.6108, 0.8225, 0.9066], ["La", 0.9356, 0.8939, 0.8384], ["O", 0.9952, 0.9567, 0.7102], ["La", 0.229, 0.651, 0.832], ["O", 0.4637, 0.9751, 0.8659], ["La", 0.6432, 0.4655, 0.5732], ["O", 0.3893, 0.1345, 0.4647], ["O", 0.5179, 0.6663, 0.7237], ["O", 0.0969, 0.1498, 0.9735], ["La", 0.1038, 0.7238, 0.4988], ["O", 0.8907, 0.5493, 0.9032], ["O", 0.3211, 0.4726, 0.7019], ["La", 0.2229, 0.806, 0.9278], ["N", 0.3011, 0.4691, 0.9488], ["La", 0.8932, 0.5085, 0.6495], ["La", 0.7738, 0.9979, 0.7507], ["La", 0.0914, 0.7178, 0.5994], ["La", 0.3497, 0.3061, 0.9221], ["La", 0.7551, 0.6923, 0.9185], ["O", 0.8277, 0.7482, 0.8587], ["O", 0.6388, 0.1521, 0.4481], ["O", 0.9048, 0.1713, 0.8943], ["La", 0.6123, 0.9983, 0.5654], ["N", 0.065, 0.5162, 0.6116], ["O", 0.1118, 0.9232, 0.8814], ["O", 0.2849, 0.6568, 0.6154], ["La", 0.7782, 0.7264, 0.5761], ["La", 0.9145, 0.5823, 0.8372], ["O", 0.9664, 0.7753, 0.5453], ["O", 0.0943, 0.5097, 0.8583], ["La", 0.7, 0.2416, 0.6982]]}, "definitions": "The barrier for holes is the channel's valence edge less the insulator's, and that for electrons is the insulator's conduction edge less the channel's. By our own rule, the glass's valence edge passes over one filled level for every 20 anions, which in oxides usually puts it 0.2 to 0.7 eV under the highest, and with nitrogen can put it further. Its conduction edge passes over up to as many empty levels that are spread over fewer than ten atoms.", "run_times": ["r²SCAN and HSE06 on the channel's crystal in our DFT code (8 atoms): 28 s on 16 vCPUs (AMD EPYC).", "melt, quench and vibrations of the glass with PET-MAD, 6 runs (90 atoms): 1,530 to 3,086 s each on 4 vCPUs (AMD EPYC).", "r²SCAN relaxation of the glass in our DFT code, 6 runs (90 atoms): 169 to 448 s each on 16 vCPUs (AMD EPYC, Intel Xeon).", "levels of the glass in our DFT code, once with HSE06 and twice with dielectric-dependent PBE0, 6 runs (90 atoms): 265 to 980 s each on 16 vCPUs (AMD EPYC, Intel Xeon).", "melt and quench of the insulator on the channel with PET-MAD, 10 runs (226 atoms): 437 to 1,526 s each on 16 vCPUs (AMD EPYC, Intel Xeon).", "r²SCAN relaxation of the stack in our DFT code, 10 runs (226 atoms): 283 to 969 s each on 16 vCPUs (AMD EPYC, Intel Xeon)."]}